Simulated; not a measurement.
{"property": "capture of carriers at a defect's level", "host": "zinc-blende GaAs", "formula": "GaAs", "space_group": "F-43m", "defect": "Bi on a site of Ga", "symbol": "Bi_Ga", "level": "(+1/0)", "series": ["Capture at the levels of Bi_Ga in zinc-blende GaAs", "Capture at the (+1/0) level of Bi_Ga in zinc-blende GaAs, alone and with a neighbouring defect", "Capture at the (+1/0) level of defects on a site of Ga in zinc-blende GaAs", "Capture at the (+1/0) level of Bi on a cation's site, in several hosts"], "method": "Every value is calculated by DFT, and not measured, in our plane-wave PAW DFT code. Each is under its method's name: the screened hybrid HSE06; DD-r²SCAN, which is r²SCAN with a share of 1/ε∞ = 0.086 of unscreened exact exchange; the middle-range hybrid HISS; or plain r²SCAN, whose gap is too narrow. The cell has 216 sites, on r²SCAN's lattice, with one mean-value k-point and smooth cutoffs centred on 300 eV (HSE06 and HISS) and 360 eV (DD-r²SCAN and r²SCAN). The defect's runs and the band edges take large frozen cores for As. Each charge's start came from a search of many sites, shapes and spins in r²SCAN and HSE06. HSE06 relaxed those starts. To find two states that a downhill path joins, one charge's structure is then given the other charge and relaxed. Each method relaxed both states at those spins, and followed each along the line through the minima, with closed shells kept unpolarised. Lower electronic states were searched for at both minima's structures, and not at the other points. The points take a looser SCF tolerance than the default, which moved a test's energy by under 0.2 meV. Where the carrier leaves its orbital on the defect, the difference of the two curves is extended as a straight line. Levels have Kumagai and Oba's correction (Phys. Rev. B 89, 195205), and count from that method's own band edges. The ions beyond the cell are added, as a second vibration that a point charge displaces, to the relaxation energies, Huang–Rhys factors, light, barriers and cross-sections. Cross-sections follow Alkauskas, Yan and Van de Walle (Phys. Rev. B 90, 075202), on each method's anharmonic curves. All take HSE06's electron–phonon coupling with the bands within 26 meV of the edge, uncorrected for the cell's charge, and a point charge's Sommerfeld factor at HSE06's harmonic mean mass. That analysis is by our own code. There is no spin–orbit coupling, dispersion term, vibrational entropy or narrowing of the gap by vibrations.", "lab_check": {"result": "This kind missed most of the marks that were set before it was compared with measurements. Only its levels passed. The figures are HSE06's, mostly for Si, Ge and GaN, and no gate oxide or silicon nitride was checked.", "levels": "Passed in HSE06 and DD-r²SCAN, and missed in the other two. 55 of 57 were found, and missed by 0.13 eV on average (10% of the gap), and by up to 0.67. DD-r²SCAN's missed by 0.13, HISS's by 0.18 and r²SCAN's by 0.28. Differences within a host missed by 0.14 eV, which is 90% of their mean size, though those over 0.2 eV had the right sign in 93% of pairs. The only three in oxides (Ga₂O₃ and ZnO) were all about 0.4 eV too shallow (34 to 71% of their depth). HSE06's gaps of GaN and AlN are 8% too narrow, and the other hybrids' 5 to 16% too wide. Oxides' gaps may be further off.", "relaxation_energies": "Missed. 20 were too large by 0.17 eV on average (53% of the measured mean), as an offset and not a factor, and the other hybrids' were larger still. In GaN about 0.07 eV of that comes from how the measured ones are defined. Changes within a host were good to 28%, and those over 0.1 eV had the right sign in 96% of pairs. Ten phonon energies were 37% too low, largely as they leave out the ions beyond the cell.", "light": "Missed. All 16 energies were too low, by 0.45 eV on average (17%; DD-r²SCAN's missed by 12% and HISS's by 11%) and by up to 1.3 in ZnO, though changes over 0.2 eV within a host all had the right sign. Ten widths in GaN were within 11% on average, but their order was unreliable.", "cross_sections": "Missed badly. 30 of 44 got a value. The 16 that release under three times their relaxation energy were off by a median factor of 10, and by up to 10⁵. The other 14 were off by a median factor of about 6,000, and by up to 10¹⁰ or more, nearly all too low, as were all 7 at attractive centres.", "barriers": "Missed. The cross-sections' own had a value for only 11, which missed by 0.02 eV on average, or as much as their size. Of the 16 classical barriers on the curves, 8 were under 0.1 eV, and the rest were 0.12 to 2.3 eV. So a high barrier or a small cross-section here doesn't show that the real capture is slow."}, "known_error": "A random sample, of 69 levels of 25 defects, was repeated in HSE06 in a cell about twice as large, at one k-point. In gaps over 2 eV the levels moved by 0.3% of the gap on average, the relaxation energies by 1.5% of their mean and the barriers by 5% of theirs. In narrower gaps those were 1.3%, 7% and 27%, the last mostly in a few cases. Cross-sections typically moved under twofold, but at worst by over 10⁵ (in Ge). By the later, fuller set of those repeats, about one in nine distances between the minima, and one in seven Huang–Rhys factors, moved by 10% or more. Searching 26 crossings in all coordinates changed their barriers by about 20% of their mean, and lowered 5 by over 0.1 eV. In a small cell, VASP's HSE06 repeated 172 sums of the two relaxation energies to 0.3% of their mean in the wider gaps, and to 0.5% in the narrower. In one more it ended in another electronic state, and was 55% higher. A barrier that rests on an extended curve is rough. Searching 47 defects again, with three times the random moves, found a state that was over 0.1 eV lower at 5 of their 154 stable charges (3%), all in oxides.", "definitions": "Q is the mass-weighted distance along the straight line from the higher charge's minimum (x = 0) to the lower's (x = 1). A charge's relaxation energy is its energy at the other's structure above its own minimum. Its phonon energy is from the cell's curvature along Q about that minimum, and its Huang–Rhys factor counts the phonons in its relaxation. A barrier on the curves is the least classical energy at which the two states meet, with the carrier at its band's edge. Tunnelling or a crossing off the line can make a real activation energy far lower, and a repulsive centre's field adds to it. Marcus's is (released − λ)²/4λ, for the mean relaxation energy λ, where the two are within twofold. A capture is inverted if it releases more than the final charge's relaxation energy. Light's energies are vertical ones, between the level and that band's edge. They're given where they lie in the gap and both charges keep the carrier on the defect, and don't show that it glows. A width is at half height, for a Gaussian. It takes one vibration along the line for all those in the cell, and so is narrower than they would give wherever soft and stiff ones both take part. A cross-section is for direct capture by many phonons alone, into one final structure, and is the coefficient over √(3kT/m), with the density-of-states mass. It leaves out capture through excited or hydrogen-like states, other vibrations, Auger capture and light, so a real one can be far larger. The carrier is taken to be in its band, though many oxides trap holes by themselves. A host's atom between the sites, with an empty site beside it, has sometimes just swung aside by about 1 Å, with its bonds whole. A small v is a vacancy.", "notes_with_values_in_HSE06_unless_they_name_another_method": ["Some of these results are doubtful; see the notes after them."], "band_gap_eV": {"HSE06": 1.35, "DD-r²SCAN": 1.35, "HISS": 1.72, "r²SCAN": 0.96}, "level_above_valence_band_eV": {"HSE06": 0.77, "DD-r²SCAN": 0.76, "HISS": 0.97, "r²SCAN": 0.54}, "distance_between_the_minima_u½Å": {"HSE06": 1.42, "DD-r²SCAN": 1.38, "HISS": 1.4, "r²SCAN": 1.37}, "longest_move_of_an_atom_Å": {"HSE06": 0.06, "DD-r²SCAN": 0.05, "HISS": 0.06, "r²SCAN": 0.05}, "part_of_each_relaxation_energy_from_ions_beyond_the_cell_eV": 0.01, "states": [{"charge": 1, "net_spin_μB": 1, "structure_in_HSE06": "One Bi lies on a 4-fold site of Ga, with 4 As at 2.74 Å.", "relaxation_energy_eV": {"HSE06": 0.1, "DD-r²SCAN": 0.1, "HISS": 0.11, "r²SCAN": 0.09}, "phonon_energy_meV": {"HSE06": 19, "DD-r²SCAN": 19, "HISS": 20, "r²SCAN": 19}, "Huang_Rhys_factor": {"HSE06": 5.1, "DD-r²SCAN": 4.9, "HISS": 5.2, "r²SCAN": 4.6}}, {"charge": 0, "net_spin_μB": 0, "structure_in_HSE06": "One Bi lies on a 4-fold site of Ga, with 4 As at 2.77 to 2.78 Å.", "relaxation_energy_eV": {"HSE06": 0.11, "DD-r²SCAN": 0.1, "HISS": 0.12, "r²SCAN": 0.1}, "phonon_energy_meV": {"HSE06": 19, "DD-r²SCAN": 20, "HISS": 21, "r²SCAN": 19}, "Huang_Rhys_factor": {"HSE06": 5.1, "DD-r²SCAN": 4.9, "HISS": 5.3, "r²SCAN": 4.7}}], "electron_capture": {"reaction": "Bi_Ga(+1) + e⁻ → Bi_Ga(0)", "centre": "attractive", "energy_released_eV": {"HSE06": 0.57, "DD-r²SCAN": 0.59, "HISS": 0.74, "r²SCAN": 0.41}, "barrier_on_the_curves_eV": {"HSE06": 0.5, "DD-r²SCAN": 0.55, "HISS": 0.81, "r²SCAN": 0.26}, "Marcus's_barrier_eV": {"HSE06": 0.52, "DD-r²SCAN": 0.57, "HISS": 0.86, "r²SCAN": 0.27}, "emitted_light_eV": {"HSE06": 0.47, "DD-r²SCAN": 0.48, "HISS": 0.63, "r²SCAN": 0.32}, "its_width_at_0_K_eV": {"HSE06": 0.11, "DD-r²SCAN": 0.11, "HISS": 0.12, "r²SCAN": 0.11}, "absorbed_light_that_frees_the_carrier_eV": {"HSE06": 0.68, "DD-r²SCAN": 0.69, "HISS": 0.86, "r²SCAN": 0.51}, "doubts_on_the_cross_section": "In HSE06 the capture releases over three times its relaxation energy, where one vibration gives far too little, and other routes usually take over. An attractive centre often captures much faster through its hydrogen-like states.", "direct_multiphonon_cross_section_at_300_K_cm²": {"HSE06": 1.5e-19, "DD-r²SCAN": 5.4e-20, "HISS": 1.5e-22, "r²SCAN": 4.8e-17}, "its_range_among_the_hybrids_in_decades": 3.0, "in_HSE06": {"coupling_eV_per_u½Å": 0.026, "coupling_taken_at": "Bi_Ga(0)", "Sommerfeld_factor_at_300_K": 3.2, "coefficient_at_300_K_cm³_per_s": 7.1e-12, "cross_section_cm²": {"150 K": 2.2e-21, "450 K": 2.4e-18}, "its_activation_energy_near_300_K_eV": 0.18}}, "hole_capture": {"reaction": "Bi_Ga(0) + h⁺ → Bi_Ga(+1)", "centre": "neutral", "energy_released_eV": {"HSE06": 0.77, "DD-r²SCAN": 0.76, "HISS": 0.97, "r²SCAN": 0.54}, "barrier_on_the_curves_eV": {"HSE06": 1.3, "DD-r²SCAN": 1.28, "HISS": 2.11, "r²SCAN": 0.6}, "Marcus's_barrier_eV": {"HSE06": 1.06, "DD-r²SCAN": 1.04, "HISS": 1.61, "r²SCAN": 0.53}, "emitted_light_eV": {"HSE06": 0.67, "DD-r²SCAN": 0.66, "HISS": 0.86, "r²SCAN": 0.45}, "its_width_at_0_K_eV": {"HSE06": 0.11, "DD-r²SCAN": 0.11, "HISS": 0.12, "r²SCAN": 0.11}, "absorbed_light_that_frees_the_carrier_eV": {"HSE06": 0.88, "DD-r²SCAN": 0.86, "HISS": 1.09, "r²SCAN": 0.64}, "doubts_on_the_cross_section": "In HSE06 the capture releases over three times its relaxation energy, where one vibration gives far too little, and other routes usually take over. The coupling along the line is very weak, as it is where symmetry forbids it, so other vibrations, or a band just past the edge, may carry the capture.", "direct_multiphonon_cross_section_at_300_K_cm²": {"HSE06": "under 1e-24", "DD-r²SCAN": "under 1e-24", "HISS": "under 1e-24", "r²SCAN": "under 1e-24"}, "in_HSE06": {"coupling_eV_per_u½Å": 0.0001, "coupling_taken_at": "Bi_Ga(+1)", "Sommerfeld_factor_at_300_K": 1.0}}, "agreement_between_methods": {"the_level_lies": {"in the gap's upper half": "HSE06, DD-r²SCAN, HISS and r²SCAN"}, "the_lower_barrier_on_the_curves_is": {"the electron's": "HSE06, DD-r²SCAN, HISS and r²SCAN"}, "the_electron's_capture_is": {"inverted": "HSE06, DD-r²SCAN, HISS and r²SCAN"}, "the_hole's_capture_is": {"inverted": "HSE06, DD-r²SCAN, HISS and r²SCAN"}, "range_of_λ_among_the_hybrids_as_percent_of_its_mean": 10}, "atoms_in_HSE06": {"orbital_that_takes_the_carrier": "By Löwdin's projections at x = 0.5 and one k-point, which can make like atoms differ, it has 16% on As4 (mostly p), 16% on As2 (mostly p), 16% on As3 (mostly p), 13% on As1 (mostly p) and 12% on Bi1 (mostly s), and 6% on the half of the atoms that is furthest from the defect.", "bonds_and_near_distances_that_change_most_Å_from_+1_to_0": ["As2–Bi1 2.740 → 2.785", "As4–Bi1 2.740 → 2.785", "As3–Bi1 2.740 → 2.785", "As1–Bi1 2.735 → 2.773", "Ga1–As4 2.455 → 2.423", "Ga2–As2 2.455 → 2.423"], "columns": "atom | place at x = 0, in Å from the defect's middle | move to x = 1, in Å | moments at x = 0 and 1, in μB | Bader charges likewise", "nearest_atoms": ["Bi1 | 0.00 0.00 0.00 | 0.02 -0.01 0.02 | 0.04 0.00 | 0.64 0.72", "As1 | -1.58 1.58 -1.58 | -0.01 0.01 -0.01 | 0.15 0.00 | -0.73 -0.81", "As2 | 1.58 1.59 1.58 | 0.03 0.04 0.02 | 0.16 0.00 | -0.72 -0.82", "As3 | 1.58 -1.58 -1.59 | 0.02 -0.02 -0.04 | 0.16 0.00 | -0.72 -0.82", "As4 | -1.59 -1.58 1.58 | -0.04 -0.03 0.02 | 0.17 0.00 | -0.72 -0.82", "Ga1 | -2.90 -2.89 -0.03 | 0.00 0.00 0.02 | 0.01 0.00 | 0.81 0.82", "Ga2 | -0.03 2.90 2.89 | 0.02 0.00 0.00 | 0.01 0.00 | 0.81 0.82"]}, "curves_in_HSE06": {"columns": "x | Q in u½Å | the cell's energy in eV above its own minimum, of Bi_Ga(+1) | of Bi_Ga(0). Brackets mark a point that the curve leaves out, as one charge's electrons are changing their state there or before it, and a dash one that wasn't obtained.", "points": ["-5.41 | -7.70 | 2.594 | (3.463)", "-3.96 | -5.65 | 1.400 | (2.172)", "-2.60 | -3.70 | 0.600 | 1.165", "-1.25 | -1.79 | 0.140 | 0.463", "0.00 | 0.00 | 0.000 | 0.092", "0.25 | 0.36 | 0.006 | 0.052", "0.50 | 0.71 | 0.022 | 0.023", "0.75 | 1.07 | 0.050 | 0.006", "1.00 | 1.42 | 0.089 | 0.000", "2.23 | 3.18 | 0.443 | 0.141", "3.54 | 5.05 | 1.115 | 0.601", "4.88 | 6.95 | 2.113 | 1.401", "6.28 | 8.94 | 3.499 | 2.600"]}, "host_crystal": {"primitive_cell_Å": ["2.8340 -2.8341 0.0000", "-2.8340 0.0000 -2.8340", "2.8340 2.8341 0.0000"], "supercell_matrix": [[3, 6, 3], [3, 0, 3], [3, 0, -3]], "nearest_image_Å": 17, "means_over_directions_in_r²SCAN": {"optical_permittivity": 11.67, "static_permittivity": 13.6, "mean_longitudinal_optical_phonon_meV": 36}, "masses_of_one_band_and_valley_in_HSE06": {"electron": {"density_of_states": 0.061, "harmonic_mean": 0.061}, "hole": {"density_of_states": 0.58, "harmonic_mean": 0.13}}}, "notes_on_the_results": {"notes_with_values_in_HSE06_unless_they_name_another_method": ["In this host bonds that should be equal can come out slightly unequal. "]}, "run_times": ["HSE06 relaxation and search for lower electronic states in our DFT code, 3 runs (216 atoms): 27 to 30 s each on one H100.", "HSE06 in our DFT code: both charges' relaxations, the points of both curves, and the searches for lower electronic states (216 atoms): 257 s on one H100.", "HSE06 relaxation of the perfect supercell, and band edges in the primitive cell, in our DFT code (216 atoms): 13 s on one H200.", "HSE06 electron–phonon couplings with the band edges in our DFT code (216 atoms): 180 s on one H100.", "DD-r²SCAN in our DFT code: both charges' relaxations, the points of both curves, and the searches for lower electronic states (216 atoms): 343 s on one H100.", "DD-r²SCAN relaxation of the perfect supercell, and band edges in the primitive cell, in our DFT code (216 atoms): 17 s on one H100.", "HISS in our DFT code: both charges' relaxations, the points of both curves, and the searches for lower electronic states (216 atoms): 284 s on one H100.", "HISS relaxation of the perfect supercell, and band edges in the primitive cell, in our DFT code (216 atoms): 24 s on one H100.", "r²SCAN in our DFT code: both charges' relaxations, the points of both curves, and the searches for lower electronic states (216 atoms): 1,864 s on 32 vCPUs (AMD EPYC 9755).", "r²SCAN relaxation of the perfect supercell, and band edges in the primitive cell, in our DFT code (216 atoms): 34 s on 32 vCPUs (AMD EPYC)."]}